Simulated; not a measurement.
{"material": "amorphous SiO₂/largely crystalline HfO₂ with an oxide layer of 50% Mg and 50% Sr", "family": "dipole layers between amorphous silica and largely crystalline hafnia", "design": {"dopant": "Mg", "codopant": "Sr", "share": 50}, "added_cations_1e14_per_cm2": {"Mg": 3.63, "Sr": 3.63}, "method": "Learned potentials made this structure. NEP89 quenched the two films, and PET-MAD relaxed them, and then, with every mass set to 25 u, melted the middle of the stack at 5000 K, held it at 3200 K for 4.5 ps, cooled it to 1400 K in 9 ps and then to 100 K, and relaxed it. r²SCAN at 500 eV (PAW, Γ point, dipole correction) then relaxed it for up to 12 steps, towards 0.12 eV/Å. Atoms tagged 0 stayed where the potentials put them, and those tagged 2 moved as one body. The undoped stacks' and crystalline oxides' values were calculated beforehand in the DFT code, with the same PAW files. A threshold shift is the vacuum step of a blank, which is the same stack with a layer of HfO₂, less this stack's.", "check_against_measurements": "This method missed its check: for six elements, differences between mean shifts were 0.32 V off, where 0.25 was allowed and predicting no change gives 0.44. That supports a large change's direction, and not its size. The other quantities are unchecked. Measured with Sr alone, in other stacks: the most negative of five caps of unknown dose (Kirsch et al., Applied Physics Letters, 2008), whose shifts were 0.25 to 0.6 V in size (Sivasubramani et al., VLSI Symposium 2007).", "limits": "There is no silicon channel, gate metal or fixed charge, and the layer was put at the interface by hand. The potentials have no explicit long-range electrostatics. PET-MAD's energies favour large dipoles more than r²SCAN's do, so it probably exaggerates differences between layers. The slab's free faces can set its gap. The melt's height is fixed by an assumed volume for each oxide, which the added thickness mostly repeats.", "note": "This is one small glass. Its step scatters from glass to glass by 0.6 to 1.2 V, depending on the layer, so only the mean of many is a prediction. A state's shares are as the DFT code divides it among the atoms, and another division would give other shares.", "zero_of_the_shifts": "The blank only adds HfO₂ to HfO₂, which should shift nothing, yet its vacuum step lies 0.26 ± 0.05 V from that of the stack with no layer, for an unknown cause. So the zero of these shifts is unsure by about that much, and those from the blank were mostly more negative than the measured ones.", "threshold_shift_of_all_cells_V": {"mean": -0.717, "standard_error": 0.08, "cells": 128, "mean_from_the_stack_with_no_layer": -0.452}, "r2SCAN": {"vacuum_step_hafnia_less_silica_eV": -0.369, "slab_gap_eV": 3.893, "highest_filled_state_shares": {"O": 0.94, "Si": 0.0, "Hf": 0.05, "Mg": 0.02, "Sr": 0.0}, "lowest_empty_state_shares": {"O": 0.44, "Si": 0.01, "Hf": 0.54, "Mg": 0.0, "Sr": 0.01}, "threshold_shift_V": -0.637, "largest_force_left_eV_per_angstrom": 0.09, "dopants": {"Mg": {"effective_coordination_number": 4.23, "oxygen_bond_angstrom": 1.998, "share_of_its_oxygens_on_Si": 0.13, "share_of_its_oxygens_on_Hf": 0.93}, "Sr": {"effective_coordination_number": 5.58, "oxygen_bond_angstrom": 2.552, "share_of_its_oxygens_on_Si": 0.8, "share_of_its_oxygens_on_Hf": 0.45}}, "Si_O_Si_bridges": 39, "oxygens_on_one_Si": 18, "O_O_bonds": 0}, "structure_from_the_learned_potentials": {"cell_angstrom": [10.5, 10.5, 28.0], "elements": "O Si O Si O O O O O O Si O Si O O O O Si O Si O O O Si O O Si O O O O Si Si Si O O Si O Si O O O O O O O Si Si Si O Si O Si Si O Si O O O O Si O Si Si O O O O O O Si O O Hf O O Hf Hf Hf Hf O Hf O O Hf O Hf Hf Hf Hf O Hf O O O Hf O O Hf Hf O O O O O O O O O O O Hf Hf O O O O O Hf O Hf Hf O Hf Hf O O O Hf O O O O O O O Hf O O O O O O O Mg O Mg Sr O O O Mg Sr Mg O Sr O O O Sr", "tags": "0111001110100100101001000110011000001110001100011101000001111011111110112112122221121222211112211221122221221212112122212112111222211211111212111111111111111111", "positions_angstrom": [[3.092, 1.121, 7.407], [0.708, 9.432, 10.204], [5.121, 5.707, 9.891], [5.999, 9.05, 10.76], [2.183, 6.984, 5.616], [3.866, 6.94, 7.656], [1.943, 2.067, 9.522], [10.233, 8.213, 9.677], [6.872, 0.522, 14.198], [9.058, 6.115, 8.325], [7.538, 10.142, 13.037], [5.565, 9.463, 7.249], [1.804, 0.98, 8.372], [0.181, 5.856, 10.383], [3.583, 2.873, 5.593], [0.832, 9.074, 6.254], [10.239, 3.384, 9.461], [8.568, 6.41, 6.815], [1.767, 10.015, 9.116], [7.041, 9.083, 7.81], [3.903, 4.361, 7.89], [7.175, 5.26, 19.237], [1.005, 6.893, 7.927], [4.42, 4.039, 6.376], [9.868, 6.897, 5.925], [1.906, 8.541, 14.264], [9.322, 1.086, 11.181], [9.535, 0.22, 5.246], [8.294, 2.97, 7.876], [0.11, 2.02, 11.609], [4.448, 9.282, 10.918], [8.001, 0.454, 5.779], [0.483, 0.132, 5.981], [3.167, 1.306, 5.802], [6.786, 10.088, 5.041], [8.024, 4.979, 6.192], [1.664, 5.527, 11.04], [5.999, 5.206, 12.305], [0.235, 0.607, 16.668], [7.524, 7.674, 7.057], [7.779, 2.079, 5.6], [0.487, 0.898, 7.428], [6.876, 9.05, 9.384], [4.155, 1.375, 15.253], [7.997, 10.326, 7.308], [5.934, 3.531, 6.582], [3.774, 6.914, 6.012], [8.613, 3.302, 9.442], [3.601, 1.827, 13.747], [1.425, 9.162, 11.604], [7.532, 3.424, 6.524], [7.866, 8.609, 13.41], [3.947, 5.738, 8.763], [5.308, 9.598, 5.652], [4.627, 8.132, 5.3], [0.841, 7.464, 6.404], [4.285, 0.281, 5.234], [8.204, 1.932, 10.371], [6.749, 10.205, 11.636], [9.968, 0.005, 10.233], [0.894, 2.845, 10.441], [4.343, 5.45, 5.548], [10.375, 6.743, 9.057], [5.249, 6.351, 11.462], [7.818, 4.403, 10.244], [6.391, 7.532, 11.288], [1.811, 3.909, 11.18], [2.663, 5.912, 9.81], [8.906, 0.5, 12.636], [1.712, 0.873, 5.169], [8.012, 7.89, 14.953], [10.259, 0.991, 18.222], [3.91, 3.204, 20.952], [3.32, 8.902, 12.714], [8.706, 6.37, 16.959], [9.11, 8.451, 22.907], [5.126, 6.15, 19.165], [10.407, 3.2, 22.535], [2.496, 8.452, 21.434], [5.159, 3.2, 22.536], [6.631, 10.2, 21.145], [5.501, 10.126, 15.599], [10.368, 8.052, 18.959], [9.16, 6.699, 20.949], [0.754, 9.794, 19.07], [9.11, 1.453, 22.907], [10.407, 6.699, 22.535], [10.408, 10.199, 22.536], [7.744, 1.45, 21.431], [2.863, 5.003, 17.25], [0.775, 9.553, 16.984], [8.905, 4.82, 15.722], [1.586, 1.302, 16.143], [9.159, 10.199, 20.95], [3.861, 8.453, 22.91], [1.267, 4.421, 14.053], [4.347, 10.324, 17.287], [3.861, 4.957, 22.911], [2.495, 4.953, 21.435], [0.872, 7.735, 15.704], [9.628, 0.74, 15.544], [1.052, 4.95, 22.957], [3.861, 1.453, 22.909], [9.111, 4.952, 22.908], [1.382, 6.702, 21.146], [4.787, 5.49, 17.291], [9.161, 3.2, 20.948], [6.304, 8.449, 22.955], [1.715, 3.346, 17.835], [6.632, 3.2, 21.146], [3.942, 6.933, 12.17], [5.158, 10.199, 22.536], [3.251, 1.54, 17.31], [1.919, 6.744, 17.158], [6.303, 1.45, 22.958], [7.802, 8.481, 19.285], [1.382, 3.2, 21.148], [1.382, 10.202, 21.147], [7.745, 4.95, 21.431], [9.077, 3.478, 17.43], [2.494, 1.452, 21.435], [8.745, 6.754, 18.831], [2.352, 8.554, 19.383], [7.744, 8.451, 21.432], [6.806, 2.732, 17.791], [9.85, 3.694, 14.273], [6.92, 8.64, 15.885], [3.91, 10.201, 20.951], [5.158, 6.699, 22.535], [6.631, 6.7, 21.144], [3.911, 6.703, 20.951], [2.418, 0.817, 19.038], [7.515, 1.58, 19.289], [1.053, 8.45, 22.959], [0.289, 5.801, 15.253], [4.816, 2.752, 17.769], [10.46, 3.358, 18.806], [10.412, 5.267, 19.076], [2.943, 5.348, 19.296], [1.053, 1.45, 22.959], [9.54, 8.295, 15.255], [6.303, 4.949, 22.957], [6.942, 0.951, 16.854], [7.199, 3.532, 15.776], [1.381, 6.748, 19.068], [2.867, 4.688, 15.255], [8.011, 1.721, 15.283], [5.811, 3.097, 11.088], [3.2, 0.463, 12.93], [1.468, 5.862, 12.6], [7.83, 6.277, 14.536], [4.033, 9.498, 19.003], [0.808, 0.456, 13.678], [7.589, 10.278, 18.464], [5.151, 7.951, 18.801], [8.338, 6.106, 12.013], [2.135, 2.596, 13.772], [4.702, 9.082, 14.161], [4.714, 2.791, 13.103], [5.307, 4.795, 14.683]]}, "structure_after_r2SCAN": {"cell_angstrom": [10.5, 10.5, 28.0], "elements": "O Si O Si O O O O O O Si O Si O O O O Si O Si O O O Si O O Si O O O O Si Si Si O O Si O Si O O O O O O O Si Si Si O Si O Si Si O Si O O O O Si O Si Si O O O O O O Si O O Hf O O Hf Hf Hf Hf O Hf O O Hf O Hf Hf Hf Hf O Hf O O O Hf O O Hf Hf O O O O O O O O O O O Hf Hf O O O O O Hf O Hf Hf O Hf Hf O O O Hf O O O O O O O Hf O O O O O O O Mg O Mg Sr O O O Mg Sr Mg O Sr O O O Sr", "tags": "0111001110100100101001000110011000001110001100011101000001111011111110112112122221121222211112211221122221221212112122212112111222211211111212111111111111111111", "positions_angstrom": [[3.092, 1.121, 7.407], [0.781, 9.435, 10.175], [5.147, 5.686, 9.868], [6.077, 9.044, 10.746], [2.183, 6.984, 5.616], [3.866, 6.94, 7.656], [1.981, 2.056, 9.522], [10.254, 8.239, 9.667], [7.078, 0.548, 14.14], [9.058, 6.115, 8.325], [7.675, 10.125, 12.976], [5.565, 9.463, 7.249], [1.804, 0.98, 8.372], [0.205, 5.881, 10.379], [3.583, 2.873, 5.593], [0.832, 9.074, 6.254], [10.314, 3.412, 9.388], [8.568, 6.41, 6.815], [1.831, 9.99, 9.06], [7.041, 9.083, 7.81], [3.903, 4.361, 7.89], [7.556, 5.37, 19.104], [1.005, 6.893, 7.927], [4.42, 4.039, 6.376], [9.868, 6.897, 5.925], [2.102, 8.596, 14.241], [9.424, 1.109, 11.131], [9.535, 0.22, 5.246], [8.294, 2.97, 7.876], [0.165, 2.091, 11.585], [4.524, 9.254, 10.848], [8.001, 0.454, 5.779], [0.483, 0.132, 5.981], [3.167, 1.306, 5.802], [6.786, 10.088, 5.041], [8.024, 4.979, 6.192], [1.704, 5.581, 11.016], [6.131, 5.218, 12.255], [0.524, 0.714, 16.612], [7.524, 7.674, 7.057], [7.779, 2.079, 5.6], [0.487, 0.898, 7.428], [6.944, 9.083, 9.374], [4.402, 1.442, 15.138], [7.997, 10.326, 7.308], [5.934, 3.531, 6.582], [3.774, 6.914, 6.012], [8.689, 3.32, 9.42], [3.785, 1.848, 13.645], [1.495, 9.174, 11.572], [7.532, 3.424, 6.524], [7.994, 8.586, 13.327], [3.947, 5.738, 8.763], [5.308, 9.598, 5.652], [4.627, 8.132, 5.3], [0.841, 7.464, 6.404], [4.285, 0.281, 5.234], [8.295, 1.951, 10.338], [6.82, 10.196, 11.62], [10.103, 0.077, 10.152], [0.949, 2.889, 10.407], [4.343, 5.45, 5.548], [10.372, 6.762, 9.057], [5.347, 6.349, 11.435], [7.924, 4.437, 10.219], [6.488, 7.521, 11.227], [1.875, 3.966, 11.108], [2.684, 5.981, 9.788], [9.048, 0.454, 12.556], [1.712, 0.873, 5.169], [8.241, 7.919, 14.884], [10.659, 1.152, 18.175], [4.352, 3.294, 20.841], [3.467, 8.917, 12.692], [9.114, 6.529, 16.839], [9.552, 8.54, 22.795], [5.524, 6.313, 19.024], [10.849, 3.289, 22.424], [2.938, 8.542, 21.323], [5.601, 3.29, 22.425], [7.072, 10.29, 21.033], [5.72, 10.157, 15.51], [10.762, 8.135, 18.878], [9.601, 6.788, 20.838], [1.078, 9.904, 19.022], [9.552, 1.542, 22.795], [10.849, 6.789, 22.423], [10.85, 10.288, 22.424], [8.186, 1.539, 21.32], [3.226, 5.12, 17.164], [0.992, 9.64, 16.914], [9.214, 4.88, 15.685], [1.874, 1.367, 16.047], [9.601, 10.288, 20.838], [4.303, 8.542, 22.799], [1.517, 4.474, 14.018], [4.603, 10.423, 17.173], [4.302, 5.046, 22.799], [2.936, 5.042, 21.324], [1.082, 7.818, 15.689], [9.889, 0.841, 15.516], [1.493, 5.04, 22.846], [4.302, 1.543, 22.798], [9.552, 5.041, 22.796], [1.824, 6.791, 21.034], [5.145, 5.646, 17.162], [9.603, 3.29, 20.837], [6.746, 8.539, 22.843], [2.096, 3.434, 17.748], [7.074, 3.289, 21.035], [4.056, 6.938, 12.149], [5.6, 10.289, 22.424], [3.537, 1.678, 17.2], [2.264, 6.845, 17.054], [6.745, 1.539, 22.846], [8.202, 8.554, 19.187], [1.823, 3.29, 21.036], [1.824, 10.292, 21.035], [8.187, 5.039, 21.32], [9.415, 3.599, 17.385], [2.936, 1.541, 21.324], [9.152, 6.836, 18.726], [2.713, 8.665, 19.279], [8.186, 8.54, 21.32], [7.128, 2.792, 17.712], [10.101, 3.773, 14.204], [7.157, 8.686, 15.814], [4.352, 10.291, 20.84], [5.6, 6.789, 22.424], [7.073, 6.789, 21.033], [4.352, 6.792, 20.839], [2.794, 0.914, 18.952], [7.874, 1.628, 19.191], [1.494, 8.54, 22.847], [0.592, 5.834, 15.254], [5.136, 2.877, 17.625], [10.831, 3.444, 18.735], [10.819, 5.362, 18.96], [3.348, 5.458, 19.192], [1.494, 1.539, 22.848], [9.78, 8.365, 15.065], [6.745, 5.038, 22.846], [7.181, 0.995, 16.791], [7.516, 3.555, 15.728], [1.778, 6.859, 18.978], [3.161, 4.691, 15.187], [8.239, 1.729, 15.218], [5.893, 3.168, 10.96], [3.346, 0.471, 12.868], [1.582, 5.923, 12.569], [8.06, 6.296, 14.504], [4.351, 9.636, 18.891], [0.971, 0.492, 13.611], [7.733, 10.303, 18.398], [5.55, 8.128, 18.699], [8.457, 6.14, 12.016], [2.332, 2.635, 13.662], [4.908, 9.123, 14.06], [4.899, 2.784, 12.969], [5.579, 4.698, 14.631]]}, "run_times": ["melt and quench of 2 cells with the learned potential PET-MAD, 64 runs (160 atoms): 1,977 to 6,755 s each on 4 vCPUs (AMD EPYC, Intel Xeon).", "r²SCAN relaxation, 128 runs (160 atoms): 87 to 1,146 s each on 16 vCPUs (AMD EPYC, Intel Xeon).", "HSE06 single point, 4 runs (160 atoms): 406 to 487 s each on 16 vCPUs (AMD EPYC)."]}